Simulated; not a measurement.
{"formula": "Ba2Lu2O5", "space_group": "Ima2", "property": "Seebeck coefficient against doping and temperature", "of": {"carriers": "electrons"}, "method": {"name": "Boltzmann equation at a constant relaxation time, on r²SCAN's bands with spin–orbit coupling", "program": "The DFT code and BoltzTraP2 26.3.1", "known_error": "In our only tests with gaps over 1 eV in r²SCAN, on three oxides and TiCoSb, whose gaps reach 2.2 eV, it fell short of all 14 measured coefficients, typically by a third. Our checks add no k-points between the lines that a note describes, so a value can occasionally be off by several times what they show, above all where many bands cross near an edge, as in a supercell."}, "notes": ["Each mass is that of one parabolic band with as many electrons and the same conductivity or Seebeck coefficient.", "The values without an axis are for grains of all orientations side by side.", "While one sign of carrier conducts, the coefficient depends on how the relaxation time changes with energy, and not on its length. The second set of values has scattering in proportion to the density of states, which in doped crystals missed measurements by more, nearly always falling short, and sometimes had the wrong sign.", "The highest power factor is sought among the dopings of 10¹⁷ to 10²¹ per cm³ that give the coefficient the carriers' own sign, and leave the Fermi level within 0.5 eV of the gap.", "Doping only moves the Fermi level in the static crystal's bands, which is crude at 10²¹ per cm³. Phonon drag and polarons are left out, and whether the crystal can be so doped or so heated isn't calculated.", "The remaining notes are on the crystal's structure and ground state.", "The gap in r²SCAN is typically 20 to 30% too narrow, by our tests."], "caution": "The crystal's structure or ground state is in some doubt; see the notes after the results.", "structure": {"cell": {"a": 16.55, "b": 6.312, "c": 6.132}, "sites": [["Ba", "8c", 0.1071, 0.0222, 0], ["Lu", "4a", 0, 0, 0.4933], ["Lu", "4b", 0.25, 0.5691, 0.0316], ["O", "4b", 0.25, 0.6412, 0.3651], ["O", "8c", 0.0113, 0.7456, 0.2461], ["O", "8c", 0.1373, 0.0642, 0.4721]], "relaxed_in": "r²SCAN", "starting_structure": "a calculated one from the Open Quantum Materials Database"}, "values": {"net_doping_per_cm3": [1e+18, 1e+19, 1e+20, 1e+21], "seebeck_coefficient_microvolt_per_K": {"300 K": [-414, -223, -75, -17], "600 K": [-506, -310, -134, -34], "900 K": [-561, -364, -179, -50]}, "seebeck_coefficient_with_scattering_by_density_of_states_microvolt_per_K": {"300 K": [-366, -178, -44, -4], "600 K": [-453, -258, -88, -6], "900 K": [-503, -307, -124, -11]}, "seebeck_coefficient_by_axis_microvolt_per_K": {"a": {"300 K": [-412, -221, -72, 8], "600 K": [-501, -304, -126, 6], "900 K": [-548, -351, -162, -1]}, "b": {"300 K": [-415, -224, -76, -23], "600 K": [-509, -313, -138, -44], "900 K": [-566, -370, -186, -60]}, "c": {"300 K": [-415, -224, -76, -23], "600 K": [-509, -313, -138, -43], "900 K": [-566, -369, -185, -62]}}, "conductivity_over_relaxation_time_1e18_per_ohm_m_s": {"300 K": [0.05, 0.5, 4.6, 28], "600 K": [0.047, 0.47, 4.4, 27], "900 K": [0.043, 0.43, 4.1, 26]}, "conductivity_over_relaxation_time_by_axis_1e18_per_ohm_m_s": {"a": {"300 K": [0.049, 0.48, 4.3, 16], "600 K": [0.044, 0.44, 4.0, 15], "900 K": [0.04, 0.39, 3.6, 14]}, "b": {"300 K": [0.047, 0.47, 4.4, 32], "600 K": [0.045, 0.44, 4.2, 31], "900 K": [0.042, 0.42, 4.0, 30]}, "c": {"300 K": [0.054, 0.54, 5.0, 36], "600 K": [0.051, 0.51, 4.9, 36], "900 K": [0.048, 0.48, 4.6, 35]}}, "fermi_level_above_the_conduction_band_bottom_eV": {"300 K": [-0.06, 0.01, 0.13, 0.5], "600 K": [-0.18, -0.05, 0.11, 0.5], "900 K": [-0.32, -0.13, 0.08, 0.49]}, "conductivity_mass_in_electron_masses": {"300 K": [0.56, 0.57, 0.62, 1.0], "600 K": [0.6, 0.61, 0.65, 1.0], "900 K": [0.65, 0.65, 0.69, 1.1]}, "seebeck_mass_in_electron_masses": {"300 K": [0.54, 0.54, 0.56, 0.57], "600 K": [0.55, 0.55, 0.56, 0.57], "900 K": [0.56, 0.56, 0.57, 0.56]}, "highest_power_factor_over_relaxation_time_1e10_W_per_m_K2_s": {"300 K": 3.0, "600 K": 7.9, "900 K": 13}, "doping_at_that_power_factor_per_cm3": {"300 K": 3e+19, "600 K": 9e+19, "900 K": 2e+20}, "seebeck_coefficient_at_that_power_factor_microvolt_per_K": {"300 K": -134, "600 K": -140, "900 K": -146}, "gap_of_these_bands_eV": 2.5}, "ground_state": {"method": "r²SCAN", "program": "dft", "energy_above_hull_meV_per_atom": 36, "magnetic_order": "none"}, "notes_on_the_results": {"notes": ["The bands have a gap of 2.50 eV, against a gap of 2.61 eV without spin–orbit coupling.", "Within 0.3 eV of their bottom, the conduction bands have minima at Γ (one valley).", "The sums count the calculated bands' states within 1.2 eV of the band edges, with BoltzTraP2's limit on the Fermi function's argument (fd._FD_XMAX) set to 60. For the second set, our script finds the mean squared velocity at each energy in bins of 0.005 meV, on up to eight randomly shifted k-meshes.", "BoltzTraP2 interpolated the bands from 190 k-points that symmetry leaves distinct, and misses further points near the edges by about 1 meV. The crystal's lattice planes lie up to 8.3 Å apart, so each k-point near a band edge was put on a line of 16 across the zone, at right angles to those planes. As a check, the sums were repeated with lines of half as many, and with a Fourier series that is smoother from one line to the next, each time with other random shifts. That changes the given tables of Seebeck coefficients and conductivities by 1% or less, with a coefficient's size taken as at least 86 μV/K and at most 500.", "The remaining notes are on the crystal's structure and ground state.", "Another structure of this formula, one built by analogy in space group Pbam, lies 6 meV per atom below the crystal."]}, "run_times": {"this_property": ["r²SCAN+SOC single point with band energies, 3 runs (18 atoms, 32 k-points): from 32 s (bands at 26 k-points) to 71 s (bands at 68 k-points) on 16 vCPUs (AMD EPYC), summing to 2.3 min.", "r²SCAN+SOC single point with band energies (18 atoms, 32 k-points, bands at 109 k-points): 2.8 min on 16 vCPUs (Intel Xeon).", "BoltzTraP2, band interpolation and Boltzmann transport, 3 runs (18 atoms, 28 bands): from 36 s to 44 s (both of those: 190 irreducible k-points) on 4 vCPUs (AMD EPYC), summing to 2.0 min.", "BoltzTraP2, band interpolation and search for valleys (18 atoms, 28 bands, 87 irreducible k-points): 3 s on 4 vCPUs (AMD EPYC).", "Together these used 90 vCPU-minutes."]}}